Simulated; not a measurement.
{"formula": "V6InSn", "space_group": "Pm-3", "property": "relaxed structure and formation energy", "method": {"name": "r²SCAN", "program": "dft", "known_error": "On magnetic metals in our tests, it missed measured formation enthalpies by 0.08 eV per atom and volumes by 2% on average. Its competing phases and elements may have used any of our builds. Put on one zero, their energies agreed within 0.13 meV per atom in nine of ten, but about one magnetic run in fifty ended in another state."}, "notes": ["A learned potential took the relaxation's first steps, and DFT finished it. No distortion of lower symmetry was looked for, except any that an order of spins or orbitals brings, so the crystal may be unstable against one.", "The values with spin–orbit coupling rest on a further run, with no atom moved and the spins started along c. All the others leave it out.", "The hull is built from a list of measured and predicted phases of these elements, in the same method. Most of those were relaxed by a learned potential and then loosely by DFT, which in a few left the potential's cell as it was.", "In our tests the cohesive energies of 22 transition metals missed by 0.4 eV per atom on average, and a compound carries its elements' errors in proportion.", "The states at the Fermi level are averaged over about 0.1 eV.", "The formation energy is relative to bcc V, tetragonal In and grey Sn.", "Our list of phases has no other structure of this formula, so none was compared.", "r²SCAN puts grey tin, the reference for Sn, about 0.1 eV per atom too far below white tin, the metal (against the real difference in Mehl et al., arXiv:2010.07168). So a metal's formation energy can be about 0.1 eV too high for each Sn atom, as our fit to measured intermetallics also finds, with a wide scatter. That changes its energy above the hull only where elemental Sn is a competing phase.", "r²SCAN can give a metal moments that are too large, or that the real one lacks, and can choose the wrong order.", "r²SCAN's large moments on V made several metals' volumes over 5% too large in our tests."], "caution": "Some of these results are doubtful; see the notes after them.", "structure": {"cell": {"a": 5.036}, "sites": [["V", "6f", 0.2506, 0, 0.5], ["In", "1a", 0, 0, 0], ["Sn", "1b", 0.5, 0.5, 0.5]], "relaxed_in": "r²SCAN", "before_relaxation": {"source": "a guess, made by putting other elements into a known structure and scaling its cell", "space_group": "Pm-3", "cell": {"a": 4.922}, "sites": [["V", "6f", 0.2412, 0, 0.5], ["In", "1a", 0, 0, 0], ["Sn", "1b", 0.5, 0.5, 0.5]]}}, "values": {"formation_energy_eV_per_atom": -0.066, "energy_above_hull_meV_per_atom": 26, "cohesive_energy_eV_per_atom": 4.28, "band_gap_eV": 0.0, "states_at_fermi_level_per_eV_per_atom": 0.86, "unenhanced_sommerfeld_coefficient_mJ_per_K2_per_mol_of_atoms": 2.02, "density_g_per_cm3": 7.01, "volume_Å3_per_atom": 15.96, "magnetic_order": "antiferromagnetic", "kind_of_order_is_decided_in_this_method": true, "net_moment_μB_per_formula_unit": 0.0, "formation_energy_with_spin_orbit_eV_per_atom": -0.068, "band_gap_with_spin_orbit_eV": 0.0, "states_at_fermi_level_with_spin_orbit_per_eV_per_atom": 0.86, "dimensions_of_bonding": 3, "is_polar": false, "nearest_neighbours_Å": {"V–V": 2.51, "V–Sn": 2.81, "V–In": 2.82}, "neighbours": {"V": "10 V (1 at 2.51, 1 at 2.52 and 8 at 3.08 Å), 2 Sn at 2.81 Å and 2 In at 2.82 Å", "In": "12 V at 2.82 Å [icosahedron]", "Sn": "12 V at 2.81 Å [icosahedron]"}, "lowest_mixture_of_other_formulas": [{"formula": "V3Sn", "space_group": "Pm-3n", "share_of_atoms": 0.5, "formation_energy_eV_per_atom": -0.147, "structure_is_from": "the Materials Project"}, {"formula": "V", "share_of_atoms": 0.325}, {"formula": "V2In5", "space_group": "P4/mbm", "share_of_atoms": 0.175, "formation_energy_eV_per_atom": -0.106, "structure_is_by_analogy": true}], "energy_above_that_mixture_meV_per_atom": 26}, "notes_on_the_results": {"notes": ["In its magnetic order, a distortion strains the crystal by up to 0.7% and shifts atoms by up to 0.04 Å, which is averaged out in the structure that is given."]}, "run_times": {"relaxation_and_ground_state": ["The learned potential PET-OMat, first guess at the structure, which DFT may not use (8 atoms): 7 s on 4 vCPUs (Intel Xeon).", "r²SCAN single point, 17 runs (8 atoms): from 7 s (250 k-points, light settings) to 46 s (250 k-points, spin-polarised, light settings) on 4 vCPUs (Intel Xeon), summing to 5.9 min.", "r²SCAN single point, 7 runs (spin-polarised): from 5 s (16 atoms, 5×5×5 k-mesh, light settings) to 12 s (8 atoms, 686 k-points) on 16 vCPUs (AMD EPYC), summing to 56 s.", "r²SCAN relaxation, 3 runs (8 atoms, 432 k-points, spin-polarised): from 7 s (4 steps) to 14 s (6 steps) on 16 vCPUs (AMD EPYC), summing to 29 s.", "r²SCAN single point with band energies (8 atoms, 686 k-points, bands at 342 k-points, spin-polarised): 38 s on 16 vCPUs (Intel Xeon).", "r²SCAN single point with density of states (8 atoms, 128 k-points, 1,024-point k-mesh for the density of states, spin-polarised): 24 s on 16 vCPUs (Intel Xeon).", "r²SCAN+SOC single point with density of states (8 atoms, 128 k-points, 1,024-point k-mesh for the density of states): 3.6 min on 16 vCPUs (Intel Xeon).", "Together these used 2.0 vCPU-hours."]}}